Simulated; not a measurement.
{"formula": "In3(PO4)2", "space_group": "I-43d", "property": "surface energy and band edges", "of": {"face": "(1 0 0)", "termination": "0.5 In (out of 3 In), with half a plane of O at 1.49 Å, P at 2.35 Å, 2 O at 2.44 Å, 2.5 In (out of 3 In) at 2.84 Å and 2 O at 3.27 Å beneath it as cut"}, "method": {"name": "r²SCAN on a slab, with HSE06 for the band edges that are marked so", "program": "dft", "known_error": "In our tests on ten faces, ionisation energies were on average 0.4 eV off in HSE06 and 0.8 in r²SCAN, and up to 1.1 and 1.7 too low (MgO), and seven faces' affinities 0.3 and 0.4 eV off on average, and up to 0.9 and 1.2; the surface energy is untested."}, "notes": ["The band edges given are the crystal's own.", "The surface stress is rough: in our test on one face of a metal, it went from 0.8 to 1.9 N/m with the mesh and the thickness.", "The cut isn't flat, but goes round some atoms.", "The cut breaks 9.6 In–O (2.10 to 2.47 Å) and 2.4 In–In (2.66 Å) bonds per nm², for the two new faces together.", "The slab is bare and stoichiometric. A learned potential (PET-OMat) chose its cut and starting positions, from which r²SCAN relaxed it, with its middle held. A reconstruction may have been missed.", "The remaining notes are on the crystal's structure and ground state.", "The gap in r²SCAN is typically 20 to 30% too narrow, by our tests."], "caution": "Some of these results are doubtful; see the notes after them.", "values": {"surface_energy_J_per_m2": 0.83, "ionisation_energy_eV": 6.67, "electron_affinity_eV": 2.91, "ionisation_energy_hse06_eV": 7.06, "electron_affinity_hse06_eV": 2.58, "work_function_eV": 4.7, "gap_at_face_eV": 0.0, "tensile_surface_stress_averaged_over_directions_N_per_m": 1.1, "outer_atoms_move_out_from_slab_middle_A": {"In": 0.32}}, "structure": {"cell": {"a": 11.165}, "sites": [["In", "24d", 0.2558, 0, 0.25], ["P", "16c", 0.0452, 0.0452, 0.0452], ["O", "16c", 0.214, 0.214, 0.214], ["O", "48e", 0.0376, 0.3812, 0.1263]], "relaxed_in": "r²SCAN", "starting_structure": "a measured one from the Crystallography Open Database", "slab": {"atoms": 156, "thickness_A": 16.7, "surface_cell": {"a": 11.17, "b": 11.17, "gamma": 90.0}}}, "ground_state": {"method": "r²SCAN", "program": "dft", "energy_above_hull_meV_per_atom": 0, "magnetic_order": "none"}, "notes_on_the_results": {"notes": ["Relaxing moves O atoms by up to 1.1 Å, so the values are of a face that has rearranged, and may no longer end as it was cut.", "The face has states of its own at the Fermi level. Moments or a larger reconstruction could open a gap and lower the energy.", "HSE06 was run on a mesh that is coarse for a slab with no gap, so its band edges are less sure.", "The surface stress isn't converged with thickness: a thinner slab gives 0.8 N/m.", "Another cut of this face gives 0.83 J/m²."]}, "run_times": {"this_property": ["The learned potential PET-OMat, first guess at the structure, which DFT may not use (52 atoms): 8 s on 4 vCPUs (AMD EPYC).", "The learned potential PET-OMat, screening and relaxations of candidate slabs, 7 runs: from 9 s (at most 128 atoms) to 11 min (at most 200 atoms, 2 faces) on 16 vCPUs, summing to 43 min.", "r²SCAN single point, 17 runs: from 16 s (104 atoms, 4 k-points, cell with vacuum) to 14 min (260 atoms, 15 k-points, cell with vacuum) on 16 vCPUs, summing to 94 min.", "r²SCAN single point, 5 runs: from 70 s (52 atoms, 36 k-points) to 9.8 min (52 atoms, 324 k-points) on 4 vCPUs (Intel Xeon), summing to 20 min.", "r²SCAN single point, 2 runs (52 atoms): 7 s (300 k-points) and 11 s (360 k-points) on one H100 GPU.", "r²SCAN relaxation in a fixed cell, 3 runs (104 atoms, cell with vacuum): from 8 s (4 k-points, 13 steps) to 11 s (16 k-points, 7 steps) on one H100 GPU, summing to 27 s.", "r²SCAN relaxation in a fixed cell, 8 runs (cell with vacuum): from 35 s (104 atoms, 4 k-points, 7 steps) to 24 min (156 atoms, 16 k-points, 10 steps) on 16 vCPUs, summing to 45 min.", "r²SCAN single point with band energies, 2 runs (156 atoms, cell with vacuum): 1.8 min (25 k-points, bands at 8 k-points) and 7.1 min (9 k-points, bands at 14 k-points) on 16 vCPUs.", "r²SCAN single point with band energies, 2 runs (52 atoms, bands at 1 k-point): 20 s (2×2×2 k-mesh) and 32 s (3×3×3 k-mesh) on 4 vCPUs (Intel Xeon).", "HSE06 single point with band energies (52 atoms, 2×2×2 k-mesh, bands at 1 k-point): 72 s on 16 vCPUs (AMD EPYC).", "HSE06 single point, 3 runs (104 atoms, 4 k-points, cell with vacuum): 2.4 to 6.6 min each on 16 vCPUs, summing to 13 min.", "Together these used 56 vCPU-hours and 45 s of an H100.", "These runs were for 6 cuts of its faces together."]}}